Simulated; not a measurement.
{"formula": "Sc5ZrGa6", "space_group": "Cmmm", "property": "electric field gradients and quadrupole couplings", "method": {"name": "r²SCAN", "program": "dft", "known_error": "In our tests on 74 crystals, 83 quadrupole couplings of various elements lay typically 10% from the measured ones, and within 25% four times in five, though small ones can be far off."}, "notes": ["The gradients are for atoms at rest. Vzz is the tensor's principal value of largest size. A coupling is the size of eQVzz/h, for the isotope's tabulated quadrupole moment Q (Stone, IAEA, INDC(NDS)-0833, 2021). A site's number counts its element's sites in the structure's order."], "caution": "Some of these results are doubtful; see the notes after them.", "structure": {"cell": {"a": 4.73, "b": 14.162, "c": 6.694}, "sites": [["Sc", "2a", 0, 0, 0], ["Sc", "4i", 0, 0.3321, 0], ["Sc", "4j", 0, 0.3354, 0.5], ["Zr", "2d", 0, 0, 0.5], ["Ga", "4l", 0, 0.5, 0.2457], ["Ga", "8n", 0, 0.1676, 0.2501]], "relaxed_in": "r²SCAN", "starting_structure": "a calculated one from the Alexandria database"}, "values": {"sites": {"Sc1": {"Vzz_1e21_V_per_m2": -0.77, "asymmetry": 0.74, "isotope": "45Sc", "quadrupole_coupling_size_MHz": 4.07, "highest_NQR_line_MHz": 0.822}, "Sc2": {"Vzz_1e21_V_per_m2": -0.24, "asymmetry": 0.29, "isotope": "45Sc", "quadrupole_coupling_size_MHz": 1.26, "highest_NQR_line_MHz": 0.267}, "Sc3": {"Vzz_1e21_V_per_m2": 0.36, "asymmetry": 0.78, "isotope": "45Sc", "quadrupole_coupling_size_MHz": 1.92, "highest_NQR_line_MHz": 0.385}, "Zr": {"Vzz_1e21_V_per_m2": 0.6, "asymmetry": 0.58, "isotope": "91Zr", "quadrupole_coupling_size_MHz": 2.55, "highest_NQR_line_MHz": 0.723}, "Ga1": {"Vzz_1e21_V_per_m2": -1.09, "asymmetry": 0.57, "Vzz_axis": "along a", "isotope": "69Ga", "quadrupole_coupling_size_MHz": 4.5, "highest_NQR_line_MHz": 2.37}, "Ga2": {"Vzz_1e21_V_per_m2": -1.46, "asymmetry": 0.15, "Vzz_axis": "along its bonds to Sc and Zr", "isotope": "69Ga", "quadrupole_coupling_size_MHz": 6.05, "highest_NQR_line_MHz": 3.04}}}, "ground_state": {"method": "r²SCAN", "program": "dft", "energy_above_hull_meV_per_atom": 92, "magnetic_order": "none"}, "notes_on_the_results": {"notes": ["By Löwdin's projections, Ga1's p orbital along the axis of Vzz holds 0.82 electrons, and the two across it 0.81 each on average; Ga2's p orbital along the axis of Vzz holds 0.83 electrons, and the two across it 0.81 each on average. These counts move charge from anions to cations, so they compare only between sites with like neighbours, and to about 0.03 electron. In our tests an imbalance of under 0.2 electron followed the gradient poorly.", "At Sc1, Sc2, Sc3 and Zr, a coarser mesh of k-points may change the gradient by up to a quarter, or by 0.04 × 10²¹ V/m² where it is small."]}, "run_times": {"this_property": ["r²SCAN single point with electric field gradients (12 atoms, 900 k-points): 22 s on 16 vCPUs (AMD EPYC).", "r²SCAN single point with electric field gradients (12 atoms, 384 k-points): 40 s on 4 vCPUs (AMD EPYC).", "r²SCAN single point (12 atoms, 384 k-points): 48 s on 4 vCPUs (AMD EPYC).", "Together these used 12 vCPU-minutes."]}}